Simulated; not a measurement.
{"formula": "Sc8Te", "space_group": "I4/mmm", "property": "magnetic ground state among collinear orders", "method": {"name": "r²SCAN", "program": "dft", "known_error": "On metals with no moment on V to Ni or in an f shell in our tests, it told rightly whether a magnet has a net moment or is an antiferromagnet in 4 of 7, gave moments to 7 of 18 that have no magnetic order, and made weak magnets' moments several times too large. Its competing phases and elements may have used any of our builds. Put on one zero, their energies agreed within 0.13 meV per atom in nine of ten, but about one magnetic run in fifty ended in another state."}, "notes": ["The moments are spins alone, and a site's is that within a sphere whose radius is about 0.4 of its atom's shortest bond.", "A label such as Sc1 counts that element's sites, in the structure's order.", "The values with spin–orbit coupling rest on a further run, with no atom moved and the spins started along c. All the others leave it out."], "caution": "Some of these results are doubtful; see the notes after them.", "structure": {"cell": {"a": 10.008, "c": 4.321}, "sites": [["Sc", "8h", 0.3355, 0.3355, 0], ["Sc", "8i", 0.3375, 0, 0], ["Te", "2a", 0, 0, 0]], "relaxed_in": "r²SCAN", "starting_structure": "a calculated one from the Alexandria database"}, "values": {"magnetic_order": "ferrimagnetic", "kind_of_order_is_decided_in_this_method": false, "net_moment_μB_per_formula_unit": 0.24, "magnetisation_T": 0.013, "site_moments_μB": {"Sc1": 0.3, "Sc2": -0.29}, "spin_polarisation_at_fermi_level_percent": -11, "with_spin_orbit": {"sizes_of_spin_moments_μB": {"Sc": 0.3}, "net_spin_moment_μB_per_formula_unit": 0.28}, "without_it_on_the_same_k_points": {"sizes_of_spin_moments_μB": {"Sc": 0.3}, "net_spin_moment_μB_per_formula_unit": 0.28}, "list_of_orders": [{"order": "the ground state's order (spins opposed in none of the Sc2–Sc2 pairs at 3.16 Å, all of the Sc1–Sc2 pairs at 3.22 Å and none of the Sc2–Sc2 pairs at 4.78 Å)", "energy_meV_per_magnetic_atom": 0}, {"order": "parallel spins (0.5 μB on only 1/4 of the Sc)", "energy_meV_per_magnetic_atom": 3.6}, {"order": "spins opposed in all of the Sc2–Sc2 pairs at 3.16 Å, none of the Sc1–Sc2 pairs at 3.22 Å and none of the Sc2–Sc2 pairs at 4.78 Å", "energy_meV_per_magnetic_atom": 4.0}]}, "ground_state": {"method": "r²SCAN", "program": "dft", "energy_above_hull_meV_per_atom": 135}, "notes_on_the_results": {"notes": ["By their coarse meshes of k-points, the list's energies can be several meV off.", "The polarisation is averaged over about 0.1 eV, and is negative since it favours the minority spin.", "Started from a learned potential's guess instead, DFT relaxes the crystal into another form, with space group I4/mmm and 24.36 Å³ per atom, which is 11 meV per atom lower. That form is ferrimagnetic, with moments of up to 0.35 μB within atomic spheres.", "Another structure of this formula, one built by analogy with a form of Lu₈Te, in space group P-62m, lies 122 meV per atom below the crystal.", "The magnetic order is undecided, since the lowest states are too close to rank with confidence. One of them has a net moment of 1.5 μB per formula unit, and the values are for another. Spins are parallel out to 3.16 Å, and opposed in all of the Sc1–Sc2 pairs at 3.22 Å and in none of the Sc1–Sc1 pairs at 3.25 Å. The pairs that Te bridges at over 140° are Sc–Te–Sc at 6.35 Å (180°) and 6.76 Å (180°), all parallel. DFT often gives a metal weak moments that the real one lacks, so this one's may not be real.", "This is the lowest state found from 32 collinear starts. The list's distances and energies, per Sc, are from rougher runs with fewer k-points, on the structure relaxed from parallel spins. Some spins of a parallel start turned over by themselves, so there is no relaxed parallel state to compare with. The list leaves out further states, from +7.0 up."]}}